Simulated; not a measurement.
{"series": "on β-Si₃N₄(0001) with 6.0 NH₂ and 6.0 NH per nm²: first AlMe₃ monomer binds at N–H and loses Me as CH₄; then NH₃ replaces the grafted group's Me with NH₂, releasing CH₄ (twice); and in this step a precursor of Si binds at the grafted group's N–H and loses Cl as HCl", "what_changes": "the rest of the precursor", "about": "These values are gathered from the members' own records, and the series may have further members that aren't given here. A pair of members is compared in the methods that have both. The methods disagree on it if two put it in opposite orders, each by more than any stated margin, and it's otherwise too close to tell if one is within that margin. Signs are counted likewise. A percentage is null where the mean size is within the margin. Agreement between methods doesn't show that they're right.", "quantities": [{"quantity": "the saddle's energy from the gas, in eV", "methods_and_checks": ["Plane-wave PAW DFT on slabs in VASP 6.6.1, with no zero-point terms. A learned potential proposed the structures, r²SCAN+rVV10 converged them, and any other method is a single point on those. This sort of step missed our check against measurements. Against 4 measured apparent activation energies, of silanes with silica's OH and of water with Al–CH₃, with zero-point terms added, r²SCAN+rVV10 was off by 0.27 eV on average (31% of their mean size), and too low in 2. On the same structures the error was 0.26 eV (30%) in HSE06-D3(BJ), 0.28 eV (33%) in rev-vdW-DF2, 0.48 eV (56%) in RPBE. Of 5 differences over 0.3 eV between those cases, r²SCAN+rVV10 had the right sign in 3, and was off by 0.45 eV (55%) on average. One reference was measured in supercritical CO₂, and one is our slope through two measured rates. No barrier of a metal precursor, or on a nitride, was checked. As a rough test of energies, one molecule's ligand exchanges in r²SCAN+rVV10 released this share of a whole cycle's measured heat, which includes the film's condensation: 72% for Al₂O₃. These checks, and any counts of repeated searches, are from calculations in our DFT code, another code. On our DFT code's structures for 81 cases, VASP's barriers and energies differed from that code's by a mean 0.016 eV in r²SCAN+rVV10 (1.4% of their mean size), by 0.009 eV or less in HSE06-D3(BJ) and RPBE (under 1%), and by 0.031 eV in rev-vdW-DF2 (3%). In the 38 quickest of 64 cases that were repeated whole, r²SCAN+rVV10's values differed by a median 0.013 eV (1%). But three of those searches ended with another path or site, and had values up to fourfold, or 1.5 eV, apart. RPBE has no dispersion term, so can put a state that dispersion binds, as it does a large adsorbed molecule, far too high. The methods' agreement is therefore also counted without it."], "members": [{"member": "SiH₂Cl₂", "r²SCAN+rVV10": -0.91, "HSE06-D3(BJ)": -1.0, "rev-vdW-DF2": -0.82, "RPBE": -0.08}, {"member": "Si₂Cl₆", "note": "Its own record lists a doubt.", "r²SCAN+rVV10": -0.33, "HSE06-D3(BJ)": -0.39, "rev-vdW-DF2": -0.28, "RPBE": 0.37}], "agreement": {"margin": 0.03, "all methods but RPBE": {"on_each_member's_sign": {"agree": 2, "disagree": 0}, "on_each_pair's_order": {"agree": 1, "disagree": 0}}, "all methods": {"on_each_member's_sign": {"agree": 1, "disagree": 1}, "on_each_pair's_order": {"agree": 1, "disagree": 0}}, "HSE06-D3(BJ) against r²SCAN+rVV10": {"on_each_member's_sign": {"agree": 2, "disagree": 0}, "on_each_pair's_order": {"agree": 1, "disagree": 0}, "mean_difference": -0.075, "mean_absolute_difference_as_percent_of_the_mean_size": 12.1, "mean_absolute_difference_in_changes_between_members_as_percent_of_their_mean_size": 5.2}, "rev-vdW-DF2 against r²SCAN+rVV10": {"on_each_member's_sign": {"agree": 2, "disagree": 0}, "on_each_pair's_order": {"agree": 1, "disagree": 0}, "mean_difference": 0.07, "mean_absolute_difference_as_percent_of_the_mean_size": 11.3, "mean_absolute_difference_in_changes_between_members_as_percent_of_their_mean_size": 6.9}, "RPBE against r²SCAN+rVV10": {"on_each_member's_sign": {"agree": 1, "disagree": 1}, "on_each_pair's_order": {"agree": 1, "disagree": 0}, "mean_difference": 0.765, "mean_absolute_difference_as_percent_of_the_mean_size": 123.4, "mean_absolute_difference_in_changes_between_members_as_percent_of_their_mean_size": 22.4}}}, {"quantity": "the adsorption energy, in eV", "methods_and_checks": ["Plane-wave PAW DFT on slabs in VASP 6.6.1, with no zero-point terms. A learned potential proposed the structures, r²SCAN+rVV10 converged them, and any other method is a single point on those. This sort of step missed our check against measurements. Against 4 measured apparent activation energies, of silanes with silica's OH and of water with Al–CH₃, with zero-point terms added, r²SCAN+rVV10 was off by 0.27 eV on average (31% of their mean size), and too low in 2. On the same structures the error was 0.26 eV (30%) in HSE06-D3(BJ), 0.28 eV (33%) in rev-vdW-DF2, 0.48 eV (56%) in RPBE. Of 5 differences over 0.3 eV between those cases, r²SCAN+rVV10 had the right sign in 3, and was off by 0.45 eV (55%) on average. One reference was measured in supercritical CO₂, and one is our slope through two measured rates. No barrier of a metal precursor, or on a nitride, was checked. As a rough test of energies, one molecule's ligand exchanges in r²SCAN+rVV10 released this share of a whole cycle's measured heat, which includes the film's condensation: 72% for Al₂O₃. These checks, and any counts of repeated searches, are from calculations in our DFT code, another code. On our DFT code's structures for 81 cases, VASP's barriers and energies differed from that code's by a mean 0.016 eV in r²SCAN+rVV10 (1.4% of their mean size), by 0.009 eV or less in HSE06-D3(BJ) and RPBE (under 1%), and by 0.031 eV in rev-vdW-DF2 (3%). In the 38 quickest of 64 cases that were repeated whole, r²SCAN+rVV10's values differed by a median 0.013 eV (1%). But three of those searches ended with another path or site, and had values up to fourfold, or 1.5 eV, apart. RPBE has no dispersion term, so can put a state that dispersion binds, as it does a large adsorbed molecule, far too high. The methods' agreement is therefore also counted without it."], "members": [{"member": "SiH₂Cl₂", "r²SCAN+rVV10": -1.37, "HSE06-D3(BJ)": -1.48, "rev-vdW-DF2": -1.29, "RPBE": -0.51}, {"member": "Si₂Cl₆", "note": "Its own record lists a doubt.", "r²SCAN+rVV10": -1.7, "HSE06-D3(BJ)": -1.88, "rev-vdW-DF2": -1.66, "RPBE": -0.41}], "agreement": {"margin": 0.03, "all methods but RPBE": {"on_each_member's_sign": {"agree": 2, "disagree": 0}, "on_each_pair's_order": {"agree": 1, "disagree": 0}}, "all methods": {"on_each_member's_sign": {"agree": 2, "disagree": 0}, "on_each_pair's_order": {"agree": 0, "disagree": 1}}, "HSE06-D3(BJ) against r²SCAN+rVV10": {"on_each_member's_sign": {"agree": 2, "disagree": 0}, "on_each_pair's_order": {"agree": 1, "disagree": 0}, "mean_difference": -0.145, "mean_absolute_difference_as_percent_of_the_mean_size": 9.4, "mean_absolute_difference_in_changes_between_members_as_percent_of_their_mean_size": 21.2}, "rev-vdW-DF2 against r²SCAN+rVV10": {"on_each_member's_sign": {"agree": 2, "disagree": 0}, "on_each_pair's_order": {"agree": 1, "disagree": 0}, "mean_difference": 0.06, "mean_absolute_difference_as_percent_of_the_mean_size": 3.9, "mean_absolute_difference_in_changes_between_members_as_percent_of_their_mean_size": 12.1}, "RPBE against r²SCAN+rVV10": {"on_each_member's_sign": {"agree": 2, "disagree": 0}, "on_each_pair's_order": {"agree": 0, "disagree": 1}, "mean_difference": 1.08, "mean_absolute_difference_as_percent_of_the_mean_size": 70.0, "mean_absolute_difference_in_changes_between_members_as_percent_of_their_mean_size": 130.3}}}, {"quantity": "the reaction energy, in eV", "methods_and_checks": ["Plane-wave PAW DFT on slabs in VASP 6.6.1, with no zero-point terms. A learned potential proposed the structures, r²SCAN+rVV10 converged them, and any other method is a single point on those. This sort of step missed our check against measurements. Against 4 measured apparent activation energies, of silanes with silica's OH and of water with Al–CH₃, with zero-point terms added, r²SCAN+rVV10 was off by 0.27 eV on average (31% of their mean size), and too low in 2. On the same structures the error was 0.26 eV (30%) in HSE06-D3(BJ), 0.28 eV (33%) in rev-vdW-DF2, 0.48 eV (56%) in RPBE. Of 5 differences over 0.3 eV between those cases, r²SCAN+rVV10 had the right sign in 3, and was off by 0.45 eV (55%) on average. One reference was measured in supercritical CO₂, and one is our slope through two measured rates. No barrier of a metal precursor, or on a nitride, was checked. As a rough test of energies, one molecule's ligand exchanges in r²SCAN+rVV10 released this share of a whole cycle's measured heat, which includes the film's condensation: 72% for Al₂O₃. These checks, and any counts of repeated searches, are from calculations in our DFT code, another code. On our DFT code's structures for 81 cases, VASP's barriers and energies differed from that code's by a mean 0.016 eV in r²SCAN+rVV10 (1.4% of their mean size), by 0.009 eV or less in HSE06-D3(BJ) and RPBE (under 1%), and by 0.031 eV in rev-vdW-DF2 (3%). In the 38 quickest of 64 cases that were repeated whole, r²SCAN+rVV10's values differed by a median 0.013 eV (1%). But three of those searches ended with another path or site, and had values up to fourfold, or 1.5 eV, apart. RPBE has no dispersion term, so can put a state that dispersion binds, as it does a large adsorbed molecule, far too high. The methods' agreement is therefore also counted without it."], "members": [{"member": "SiH₂Cl₂", "r²SCAN+rVV10": -0.12, "HSE06-D3(BJ)": -0.19, "rev-vdW-DF2": -0.1, "RPBE": 0.17}, {"member": "Si₂Cl₆", "note": "Its own record lists a doubt.", "r²SCAN+rVV10": -0.88, "HSE06-D3(BJ)": -1.11, "rev-vdW-DF2": -0.87, "RPBE": 0.03}], "agreement": {"margin": 0.03, "all methods but RPBE": {"on_each_member's_sign": {"agree": 2, "disagree": 0}, "on_each_pair's_order": {"agree": 1, "disagree": 0}}, "all methods": {"on_each_member's_sign": {"agree": 0, "disagree": 1, "too_close_to_tell": 1}, "on_each_pair's_order": {"agree": 1, "disagree": 0}}, "HSE06-D3(BJ) against r²SCAN+rVV10": {"on_each_member's_sign": {"agree": 2, "disagree": 0}, "on_each_pair's_order": {"agree": 1, "disagree": 0}, "mean_difference": -0.15, "mean_absolute_difference_as_percent_of_the_mean_size": 30.0, "mean_absolute_difference_in_changes_between_members_as_percent_of_their_mean_size": 21.1}, "rev-vdW-DF2 against r²SCAN+rVV10": {"on_each_member's_sign": {"agree": 2, "disagree": 0}, "on_each_pair's_order": {"agree": 1, "disagree": 0}, "mean_difference": 0.015, "mean_absolute_difference_as_percent_of_the_mean_size": 3.0, "mean_absolute_difference_in_changes_between_members_as_percent_of_their_mean_size": 1.3}, "RPBE against r²SCAN+rVV10": {"on_each_member's_sign": {"agree": 0, "disagree": 1, "too_close_to_tell": 1}, "on_each_pair's_order": {"agree": 1, "disagree": 0}, "mean_difference": 0.6, "mean_absolute_difference_as_percent_of_the_mean_size": 120.0, "mean_absolute_difference_in_changes_between_members_as_percent_of_their_mean_size": 81.6}}}]}